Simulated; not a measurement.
{"formula": "Mg2TaN3", "space_group": "C2/m", "property": "point defect", "of": {"defect": "N vacancy", "site": ["N", "8j", 0.2479, 0.1743, 0.2672]}, "method": {"name": "r²SCAN supercell at one k-point, searched from several starting structures in PBEsol, corrected for its size, and set against HSE06's band edges", "program": "VASP 6.6.1, with our DFT code for the band edges and the permittivity, and pydefect 0.10.1 for the correction", "known_error": "Seven anion vacancies' levels were 0.6 eV from measured ones on average; formation energies were 0.5 eV off for Schottky and Frenkel pairs, nearly all in halides, and a like calculation of neutral oxygen vacancies was 0.8 eV off."}, "notes": ["The remaining notes are on the crystal's structure and ground state.", "The gap in r²SCAN is typically 20 to 30% too narrow, by our tests."], "caution": "Some of these results are doubtful; see the notes after them.", "values": {"host_band_gap_eV": 2.13, "stable_charges": [3, 2, 1, 0], "further_charges_may_be_stable": true, "transition_levels": [{"charges": "+3/+2", "above_valence_band_eV": 1.14, "below_conduction_band_eV": 0.99}, {"charges": "+2/+1", "above_valence_band_eV": 1.71, "below_conduction_band_eV": 0.42}, {"charges": "+1/0", "above_valence_band_eV": 2.13, "below_conduction_band_eV": 0.0, "kind": "shallow donor"}], "formation_energy_with_fermi_level_at_valence_band_top_eV": {"+3": -3.82, "+2": -2.69, "+1": -0.97, "0": 1.16}, "formation_energy_with_fermi_level_in_mid_gap_eV": -0.62, "growth_for_these_energies": {"favours_the_defect": "most", "chemical_potentials_from_elements_at_0_K_eV": {"N": -2.48}, "in_equilibrium_with": ["elemental Mg", "solid MgTa₂N₃ from the Materials Project"]}, "opposite_growth": {"chemical_potentials_from_elements_at_0_K_eV": {"N": -1.03}, "in_equilibrium_with": ["N₂ gas at 1000 K and 1 bar"], "adds_to_formation_energy_eV": 1.45}, "unpaired_electrons": {"+3": 0, "+2": 1, "+1": 0}, "capture_of_a_carrier": {"charge_before": 2, "captures": "hole", "zero_phonon_line_eV": 1.14, "relaxation_energy_eV": 0.59, "mean_phonon_energy_meV": 55, "huang_rhys_factor": 10.7, "classical_barrier_to_nonradiative_capture_eV": 0.13, "emission_peak_if_radiative_eV": 0.55, "emission_width_at_300_K_eV": 0.48}}, "structure": {"cell": {"a": 5.35, "b": 9.251, "c": 5.351, "beta": 109.64}, "sites": [["Mg", "2a", 0, 0, 0], ["Mg", "2d", 0, 0.5, 0.5], ["Mg", "4g", 0, 0.3372, 0], ["Ta", "4h", 0, 0.168, 0.5], ["N", "4i", 0.2308, 0, 0.7377], ["N", "8j", 0.2479, 0.1743, 0.2672]], "relaxed_in": "r²SCAN", "starting_structure": "a guess, made by putting other elements into another crystal's structure, and relaxing or resizing it with learned potentials"}, "ground_state": {"method": "r²SCAN", "program": "our DFT code", "energy_above_hull_meV_per_atom": 0, "magnetic_order": "none"}, "notes_on_the_results": {"notes": ["Charges from +3 to +1 were calculated, in a supercell of 96 atoms whose images lie 10.7 Å apart. There, at one mean-value k-point, away from Γ, VASP relaxed six defect structures with PBEsol, and then, with r²SCAN, the best at each charge that the defect held. A relaxation stops, often at its first step in the second functional, once it is predicted to gain under 4 meV more in the first or 8 meV in the second, and that gain is counted. One that runs out of steps may have up to 50 meV left. The size correction (after Kumagai and Oba) uses a static permittivity of 22 to 81 by axis. Of two sites it is on the one that is lowest at a charge of +3, by 0.37 eV in PBEsol. Its other charges were started only there, and on another site its levels may differ.", "Aligned by the mean electrostatic potential, HSE06's valence-band top lies 0.52 eV below r²SCAN's, and its conduction-band bottom 0.08 eV above r²SCAN's, whose gap is 1.54 eV with the supercell's settings. These values leave out spin–orbit coupling, which narrows the ground state's gap by 0.03 eV. Unless it is said below, a deep level stays put while those edges move, so its depth changes by that edge's shift.", "The level (+1/0) is shallow: no supercell had that charge, and a hydrogen-like model with a calculated band mass of 0.42 free-electron masses binds it by under 0.01 eV.", "At a charge of +3, its 2 nearest Ta (at first 2.10 Å away) move about 0.25 Å outwards, and its 4 nearest Mg (at first 2.19 to 2.27 Å away) move about 0.2 Å outwards. At a charge of +2, with one unpaired electron and 45% of the atoms' spin on two Ta and five N, its 2 nearest Ta (at first 2.10 Å away) move about 0.2 Å outwards, and its 4 nearest Mg (at first 2.19 to 2.27 Å away) move about 0.1 Å outwards. At a charge of +1, its 2 nearest Ta (at first 2.10 Å away) move about 0.15 Å outwards, and its 4 nearest Mg (at first 2.19 to 2.27 Å away) move about 0.05 Å outwards.", "At a charge of +2 the defect can capture a hole from the valence-band top, which frees 1.14 eV. The atoms then move, by 1.8 amu^½ Å in mass-weighted distance, and give 0.59 eV to phonons, so the emission peaks at 0.55 eV. Of that relaxation, 0.24 eV is the correction for the cell's size, mostly for the ions' polarisation beyond it. The motion and its forces are only those within the cell. By the forces that set off that motion, the phonons' mean energy is 55 meV, and so the Huang–Rhys factor is 11. That makes the band 0.42 eV wide at half its height in the cold, and 0.48 eV at 300 K. The two states' parabolas cross 0.13 eV up, which is the classical barrier to capture without light. Any error in HSE06's gap passes into these energies. Stiff modes rule the phonons' mean energy, so the Huang–Rhys factor is a lower bound. In our tests in GaN, this method's emission peaks were 0.15 to 0.9 eV too low.", "No run was made at a charge of 0, so a deeper state there isn't ruled out. No run was made at a negative charge, since the search stops where PBEsol shows no level of the defect's own for more electrons, so such a state isn't ruled out. No search was made for a distortion that traps its electron on the host's atoms, and one so light is taken to stay free.", "N₂ is taken as no richer than at 1000 K and 1 bar, and all else is at 0 K. With the Fermi level less than 1.34 eV above the valence-band top its energy is below zero, so it would form until it had pushed the Fermi level back."]}, "run_times": {"this_property": ["Our DFT code, r²SCAN single point (12 atoms, 84 k-points): 6 s on 4 vCPUs (AMD EPYC).", "Our DFT code, HSE06 single point with band energies (12 atoms, 84 k-points, bands at 2 k-points): 51 s on 16 vCPUs (AMD EPYC).", "Our DFT code, r²SCAN single point with band energies (12 atoms, 180 k-points, bands at 4 k-points): 6 s on 4 vCPUs (AMD EPYC).", "Our DFT code, r²SCAN DFPT Γ-point phonons, permittivity and Born charges with their ground state (12 atoms, 5×5×5 k-mesh, further k-points of its own for the field's response): 26 s on 16 vCPUs (AMD EPYC).", "pydefect, finite-size charge corrections, 11 runs: 2 to 3 s each on 4 vCPUs (AMD EPYC), summing to 28 s.", "Its runs, timed or not, include those on the perfect crystal, and any on an element, but not those behind its hull of competing phases."]}}